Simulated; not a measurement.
{"property": "adsorption energy", "adsorbate": "ZrCl4", "adsorbate_name": "zirconium tetrachloride", "adsorbate_formula": "Cl4Zr", "surface": "bare monoclinic WO₃(001)", "series": ["Adsorption of the compounds MCl4 on bare monoclinic WO₃(001), changing the central atom M", "Adsorption of ZrCl4 on bare oxides, changing the oxide"], "definition": "The energy of the slab with one adsorbate, less those of the relaxed clean slab and the free adsorbate, so that a negative one means binding. It has no zero-point, thermal or spin–orbit term.", "method": "Plane-wave PAW DFT, with a dipole correction and Gaussian smearing of 0.01 eV, extrapolated to none. r²SCAN+rVV10 relaxed the slabs at a cutoff of 570 eV with a shifted 2×2 mesh. rev-vdW-DF2, RPBE-D3, HSE06-D3 and ωB97M-V are self-consistent single points on those structures, at 510 eV (570 for ωB97M-V). D3 is the dftd3 library's, with zero damping for RPBE and Becke–Johnson damping for HSE06. The free adsorbate is in a box, at Γ. The DFT code's cutoffs are the middle of a smooth edge, and its single points have its search for lower electronic states. The slab's runs have no spin, and that with the adsorbate was tested for a magnetic state.", "slab": "The slab was cut from the bulk crystal, with 4 layers of octahedra, of which the lowest 2 are held. Half of the outer W keep their upright O. Its back is bare and relaxed. Its cell has 96 O and 32 W, and one adsorbate on one side, which is 0.92 per nm².", "search": "The learned potential PET-MAD with D3 and another learned potential proposed poses from 208 starts and 48 further moves. DFT took a few steps in 10 trials, and went on to relax 4. The search was for the whole molecule, and didn't look for its reactions, whose products may lie much lower. Starts were put in contact, so a barrier may lie between the gas and a structure here.", "known_errors": "Against 25 measured energies of small molecules on bare MgO, TiO₂ and ZnO, r²SCAN+rVV10 passed our check. It missed them by 0.12 eV on average (20% of their mean), always binding too strongly, and changes between like cases by 0.08 eV (23%). The other methods' errors in the energies were 9% in rev-vdW-DF2, 17% in RPBE-D3, 24% in HSE06-D3 and 19% in ωB97M-V. None of those adsorbates had Cl or Zr, so this case counts as unchecked. In 76 adsorptions of molecules on silicon and, less often, its oxide and nitride, mostly weak ones, the mean differences from our values corrected to CCSD(T) were 8% (0.05 eV) for r²SCAN+rVV10, 10% for rev-vdW-DF2, 12% for ωB97M-V, 15% for RPBE-D3 and 17% for HSE06-D3. In 70 random cases, two searches that were at least as thorough as this one differed by over 0.05 eV in five (by up to 1.2 eV, or about 50%), and in a sixth only one of them found a minimum with the molecule whole. So a lower structure is missed in a few per cent or more. In 25 cases, 1.3 to 2 times the area moved the energy by 0.02 eV on average (1%), and 0.19 at most. In 27 cases on nine crystalline faces, a slab half as thick again moved it by 0.01 eV on average (1%) and 0.08 at most, but on rutile TiO₂(110) the thickness moved it by up to 0.3 eV (12%).", "notes": ["The crystal's relaxed lattice is up to 2.5% from the measured one (Acta Cryst. B 25, 1420), and the slab's W planes lie 3 to 4% further apart than in that relaxed crystal."], "adsorption_energy_eV": {"r²SCAN+rVV10": -1.61, "rev-vdW-DF2": -1.24, "RPBE-D3": -0.56, "HSE06-D3": -1.32, "ωB97M-V": -1.57}, "agreement": "The 5 functionals agree on the sign. They span 1.05 eV, or 65% of r²SCAN+rVV10's value.", "log10_of_the_desorption_rate_per_s": {"about": "Only an estimate, which takes the binding energy for the barrier. Its prefactor of 1e16 per second is assumed, and could be off by two or three powers of ten. Each 0.1 eV of error in the energy is about another, and r²SCAN+rVV10 mostly binds too strongly, so the true rate is probably higher, and may lie outside the range. A reaction may come first.", "150 °C": {"r²SCAN+rVV10": -3, "range_over_the_functionals": [-3, 9]}, "300 °C": {"r²SCAN+rVV10": 2, "range_over_the_functionals": [2, 11]}}, "in_r²SCAN+rVV10": {"geometry": {"about": "A bond here is a distance within 0.4 Å of the sum of two covalent radii, or 0.3 Å with H.", "binding": "Its Zr is bonded to 2 O of the surface; 2 of its Cl are each bonded to 1 W of the surface.", "bonds_to_the_surface": {"adsorbate Zr (which had bonds to 4 Cl) to surface O (which had bonds to 1 W)": {"ang": [2.32, 2.39], "bond_index_ICOBI": [0.3, 0.26]}, "adsorbate Cl (which had bonds to 1 Zr) to surface W (which had bonds to 5 O)": {"ang": [2.77, 2.79], "bond_index_ICOBI": [0.23, 0.22]}}, "height_of_its_lowest_Cl_over_the_outermost_O_ang": 0.42, "its_most_changed_bonds_free_and_adsorbed_ang": {"Zr–Cl": [[2.323, 2.481], [2.323, 2.466], [2.324, 2.338], [2.323, 2.334]]}, "largest_move_in_the_slab_but_for_H_ang": {"O": 0.69}, "shortest_distance_to_its_periodic_images_ang": 5.76}, "parts_of_the_energy_eV": {"straining_the_slab": 0.91, "straining_the_adsorbate": 0.71, "between_its_periodic_images_without_the_slab": 0.0, "joining_the_two_in_those_shapes": -3.23}, "rVV10's_term_within_the_whole_eV": -0.59, "bader_charges_e": {"net_on_the_adsorbate's_atoms": 0.12, "at_its_closest_bonds_before_and_after": {"adsorbate Zr (which had bonds to 4 Cl)": [2.35, 2.48], "surface O (which had bonds to 1 W)": [-0.8, -0.98], "adsorbate Cl (which had bonds to 1 Zr)": [-0.59, -0.61], "surface W (which had bonds to 5 O)": [3.13, 3.13]}}, "dipole_of_the_free_adsorbate_debye": 0.01, "shift_of_the_vacuum_level_on_adsorption_eV": 0.57, "vibrations": {"about": "Harmonic and unscaled. The slab is fixed but for atoms bonded to the adsorbate (unless 6.5 or more times as heavy as their partner), so some modes are partly the slab's. The zero-point change is with all of it fixed. The adsorbed list has only modes with over 12% of their kinetic energy on the adsorbate, so it may lack the Zr–O stretching against the surface, in which mostly the slab's lighter atom moves. Modes against the surface are rough, and those under 100 cm⁻¹ aren't listed.", "free_per_cm": [425, 423, 422, 373, 105, 104, 104], "adsorbed_per_cm": [403, 375, 329, 321, 274, 269, 176, 161, 148, 127, 117, 105, 102], "change_of_zero_point_energy_on_adsorption_eV": 0.03}, "other_relaxed_structures": [{"binding": "Its Zr is bonded to 1 O of the surface; 2 of its Cl are each bonded to 1 W of the surface.", "closest_bonds": ["adsorbate Zr (which had bonds to 4 Cl) to surface O (which had bonds to 1 W), 2.17 Å", "adsorbate Cl (which had bonds to 1 Zr) to surface W (which had bonds to 5 O), 2.89 Å"], "energy_from_the_same_zero_eV": -1.58}], "structure": {"about": "In Å, from the slab's nearest atom, with z along the outward normal.", "cell_ang": [[10.416, 0.0, 0.0], [-0.042, 10.416, 0.0], [0.0, 0.0, 37.0]], "adsorbate": ["Zr -0.02 -1.85 1.41", "Cl 2.31 -1.79 0.56", "Cl -0.13 -0.14 2.99", "Cl -2.35 -1.82 0.58", "Cl 0.16 -3.48 3.07"], "nearest_atoms_of_the_slab": ["O 0.00 0.00 0.00", "O -0.19 -3.85 0.11", "W 2.67 -1.95 -2.18", "W -2.78 -1.75 -2.17", "O -4.11 -2.98 -1.57", "O 3.68 -3.36 -1.63", "O 1.07 -2.94 -1.95", "O -3.82 -0.34 -1.64", "O -1.60 -3.33 -2.10", "O 4.02 -0.71 -1.89", "O 1.46 -0.39 -2.18", "O -1.24 -0.72 -2.21", "O 4.89 0.77 0.26", "W -0.15 -4.31 -1.55"]}}, "orbital_levels_from_the_vacuum_eV": {"about": "A thin slab's edges differ from a thick crystal's, and may be those of either face. An empty level within 1.2 eV of the vacuum is left out.", "r²SCAN+rVV10": {"clean_slab_over_the_whole_zone": {"highest_filled": -8.24, "lowest_empty": -6.9}, "free_adsorbate": {"highest_filled": -8.67, "lowest_empty": -3.37}, "clean_slab_on_the_mesh": {"highest_filled": -8.37, "lowest_empty": -6.31}, "with_the_adsorbate_on_the_mesh": {"highest_filled": -8.3, "lowest_empty": -6.88, "shares_of_those_on_the_adsorbate": [0.96, 0.0]}}, "HSE06": {"clean_slab_over_the_whole_zone": {"highest_filled": -8.99, "lowest_empty": -6.78}, "free_adsorbate": {"highest_filled": -9.3, "lowest_empty": -3.11}, "clean_slab_on_the_mesh": {"highest_filled": -9.12, "lowest_empty": -6.17}, "with_the_adsorbate_on_the_mesh": {"highest_filled": -8.92, "lowest_empty": -6.77, "shares_of_those_on_the_adsorbate": [0.96, 0.0]}}}, "runs_below": "They are those on the slab with its adsorbate, and any that ran out of memory. The references' had like inputs, and are left out with their warnings. The first steps were stopped after six on purpose, which the DFT code can call a failure.", "run_times": ["relaxations with a learned potential, and not DFT (133 atoms): 27 s on one shared H100.", "search for poses with the learned potential PET-MAD-S 1.6.0 and D3 (133 atoms): 1,528 s on 16 vCPUs (AMD EPYC).", "r²SCAN+rVV10 first steps from several poses in the DFT code, 3 runs (133 atoms): 764 to 3,117 s each on 8 vCPUs (Intel Xeon).", "r²SCAN+rVV10 relaxation, 2 runs (133 atoms): 545 to 1,056 s each on 8 vCPUs (Intel Xeon).", "r²SCAN+rVV10 forces at displaced structures, for vibrations, in the DFT code (133 atoms): 5,856 s on 8 vCPUs (Intel Xeon).", "r²SCAN+rVV10 single point, 3 runs (133 atoms): 340 to 872 s each on 16 vCPUs (AMD EPYC, Intel Xeon).", "rev-vdW-DF2 and RPBE single points (133 atoms): 575 s on 8 vCPUs (Intel Xeon).", "HSE06 single point (133 atoms): 1,889 s on 16 vCPUs (Intel Xeon).", "run in the DFT code that needed more memory: 4,235 s on 16 vCPUs (Intel Xeon).", "ωB97M-V single point (133 atoms): 4,534 s on 32 vCPUs (Intel Xeon)."]}